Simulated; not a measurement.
{"material": "amorphous SiO₂/largely crystalline HfO₂ with an oxide layer of 75% Ca and 25% Ti", "family": "dipole layers between amorphous silica and largely crystalline hafnia", "design": {"dopant": "Ti", "codopant": "Ca", "share": 75}, "added_cations_1e14_per_cm2": {"Ca": 5.44, "Ti": 1.81}, "method": "Learned potentials made this structure. NEP89 quenched the two films, and PET-MAD relaxed them, and then, with every mass set to 25 u, melted the middle of the stack at 5000 K, held it at 3200 K for 4.5 ps, cooled it to 1400 K in 9 ps and then to 100 K, and relaxed it. r²SCAN at 500 eV (PAW, Γ point, dipole correction) then relaxed it for up to 12 steps, towards 0.12 eV/Å. Atoms tagged 0 stayed where the potentials put them, and those tagged 2 moved as one body. The undoped stacks' and crystalline oxides' values were calculated beforehand in the DFT code, with the same PAW files. A threshold shift is the vacuum step of a blank, which is the same stack with a layer of HfO₂, less this stack's.", "check_against_measurements": "This method missed its check: for six elements, differences between mean shifts were 0.32 V off, where 0.25 was allowed and predicting no change gives 0.44. That supports a large change's direction, and not its size. The other quantities are unchecked. No measured shift was compared for Ca. Measured with Ti alone, in other stacks: about +0.25 V for 1 nm of its oxide (Maeng et al., Applied Physics Letters 96, 082905, 2010).", "limits": "There is no silicon channel, gate metal or fixed charge, and the layer was put at the interface by hand. The potentials have no explicit long-range electrostatics. PET-MAD's energies favour large dipoles more than r²SCAN's do, so it probably exaggerates differences between layers. The slab's free faces can set its gap. The melt's height is fixed by an assumed volume for each oxide, which the added thickness mostly repeats.", "note": "This is one small glass. Its step scatters from glass to glass by 0.6 to 1.2 V, depending on the layer, so only the mean of many is a prediction. A state's shares are as the DFT code divides it among the atoms, and another division would give other shares.", "zero_of_the_shifts": "The blank only adds HfO₂ to HfO₂, which should shift nothing, yet its vacuum step lies 0.26 ± 0.05 V from that of the stack with no layer, for an unknown cause. So the zero of these shifts is unsure by about that much, and those from the blank were mostly more negative than the measured ones.", "threshold_shift_of_all_cells_V": {"mean": -0.563, "standard_error": 0.072, "cells": 128, "mean_from_the_stack_with_no_layer": -0.298}, "r2SCAN": {"vacuum_step_hafnia_less_silica_eV": -1.072, "slab_gap_eV": 3.849, "highest_filled_state_shares": {"Si": 0.01, "O": 0.95, "Hf": 0.02, "Ca": 0.01, "Ti": 0.01}, "lowest_empty_state_shares": {"Si": 0.01, "O": 0.21, "Hf": 0.04, "Ca": 0.01, "Ti": 0.74}, "threshold_shift_V": -0.436, "largest_force_left_eV_per_angstrom": 0.113, "dopants": {"Ca": {"effective_coordination_number": 5.03, "oxygen_bond_angstrom": 2.388, "share_of_its_oxygens_on_Si": 0.52, "share_of_its_oxygens_on_Hf": 0.62}, "Ti": {"effective_coordination_number": 4.15, "oxygen_bond_angstrom": 1.846, "share_of_its_oxygens_on_Si": 0.5, "share_of_its_oxygens_on_Hf": 0.25}}, "Si_O_Si_bridges": 39, "oxygens_on_one_Si": 18, "O_O_bonds": 0}, "structure_from_the_learned_potentials": {"cell_angstrom": [10.5, 10.5, 29.0], "elements": "Si O O O O O O Si O Si O O Si O Si Si O O O O O O O Si O Si Si Si O Si O O Si O Si O O O Si Si O O O O O O Si Si O O O O O O Si Si O O O O O Si Si O O O O Si O Si O Si O Hf Hf O Hf Hf Hf O O Hf Hf O O Hf Hf O Hf O O O O O O O Hf O Hf Hf O O O Hf O O O O O O Hf O O Hf O O O Hf O O O Hf O O O Hf O Hf O O O O O O O Hf Hf O Hf Hf O O O O O Ca O O Ca Ca Ca O Ca O O Ti O O O O Ti Ca", "tags": "000101010101000101100110101010011100000101101001111000110010110010111110122221212221221211212122211112212211221111111222222112211121212112212111111111111111111111", "positions_angstrom": [[4.192, 7.309, 6.496], [10.113, 2.678, 7.172], [5.676, 0.878, 5.374], [4.124, 4.302, 12.276], [7.445, 2.252, 6.879], [3.922, 8.197, 13.027], [2.158, 2.069, 6.65], [7.73, 0.524, 12.84], [2.629, 6.923, 6.268], [4.31, 2.753, 18.881], [1.363, 6.406, 8.596], [2.459, 5.301, 10.632], [7.486, 5.762, 8.83], [6.693, 7.176, 8.717], [5.198, 10.013, 6.193], [7.955, 0.346, 9.911], [8.448, 8.192, 6.629], [7.508, 5.194, 10.33], [6.543, 4.699, 12.865], [10.499, 6.681, 6.229], [5.989, 3.708, 5.506], [3.947, 3.272, 9.993], [2.375, 7.958, 10.738], [3.377, 1.341, 7.446], [4.803, 3.277, 14.592], [1.363, 6.176, 6.969], [1.797, 0.779, 16.113], [5.959, 2.256, 6.256], [3.915, 10.216, 11.371], [1.162, 3.162, 7.332], [6.44, 9.789, 7.214], [9.752, 8.787, 13.197], [1.585, 6.584, 10.252], [8.643, 0.298, 11.391], [8.837, 1.728, 7.477], [5.156, 6.067, 6.136], [8.263, 9.516, 9.032], [6.666, 4.734, 7.876], [5.213, 7.354, 9.334], [10.49, 5.373, 12.596], [4.788, 8.552, 5.59], [4.567, 5.8, 14.4], [4.852, 5.925, 10.086], [4.737, 2.256, 7.356], [6.33, 0.459, 10.087], [1.644, 3.34, 8.888], [6.424, 5.077, 6.282], [5.494, 9.968, 11.103], [0.137, 1.365, 13.483], [3.994, 1.44, 19.739], [7.876, 6.913, 12.376], [8.926, 6.031, 8.147], [8.643, 1.626, 9.084], [3.774, 10.405, 6.862], [5.096, 4.506, 13.587], [7.675, 5.38, 11.942], [4.245, 7.67, 8.094], [7.83, 5.786, 5.782], [5.435, 8.482, 10.454], [1.404, 4.589, 6.646], [10.031, 6.227, 13.924], [2.976, 8.953, 11.948], [8.938, 6.659, 6.636], [8.978, 0.225, 6.864], [2.892, 1.141, 14.995], [2.813, 1.052, 8.943], [0.316, 6.336, 11.274], [2.554, 2.389, 9.856], [1.778, 2.065, 11.189], [3.937, 4.729, 10.716], [7.776, 2.104, 12.944], [8.029, 9.513, 7.422], [8.311, 10.492, 14.288], [9.517, 1.51, 23.199], [4.269, 9.343, 22.098], [0.77, 7.904, 23.623], [6.018, 1.508, 23.2], [1.134, 3.2, 18.142], [9.517, 6.759, 23.198], [6.146, 4.75, 17.603], [2.519, 8.227, 21.806], [7.767, 9.346, 22.102], [2.518, 6.756, 23.195], [4.512, 4.069, 19.849], [0.765, 5.464, 23.565], [0.768, 4.093, 22.097], [9.641, 5.34, 19.457], [7.763, 5.466, 23.572], [2.437, 10.397, 19.408], [0.366, 6.949, 19.613], [7.769, 2.658, 23.626], [0.642, 9.614, 19.966], [6.018, 2.979, 21.81], [2.535, 8.286, 18.591], [7.769, 7.908, 23.626], [4.267, 7.905, 23.624], [7.766, 4.096, 22.1], [4.4, 9.535, 19.916], [7.703, 9.984, 16.206], [6.185, 0.485, 19.508], [6.031, 9.92, 17.824], [2.518, 2.976, 21.805], [4.266, 2.655, 23.624], [4.665, 8.286, 18.23], [7.763, 0.217, 23.574], [9.506, 0.257, 21.615], [7.927, 1.712, 19.273], [6.365, 10.139, 12.488], [0.77, 2.655, 23.623], [2.514, 0.252, 21.613], [2.204, 6.322, 19.487], [1.976, 5.291, 17.814], [6.896, 6.945, 14.825], [7.55, 6.212, 16.625], [2.612, 0.254, 17.44], [5.896, 9.599, 15.292], [8.117, 4.365, 16.082], [0.768, 9.343, 22.098], [9.517, 8.231, 21.81], [6.013, 0.256, 21.614], [0.765, 0.214, 23.567], [4.268, 4.094, 22.097], [2.515, 5.502, 21.613], [7.76, 9.755, 20.046], [7.726, 4.577, 19.877], [6.018, 6.756, 23.199], [6.012, 5.505, 21.612], [5.962, 5.599, 19.46], [4.278, 6.698, 19.508], [0.898, 4.357, 19.974], [4.268, 0.214, 23.57], [9.641, 3.656, 18.17], [6.019, 8.229, 21.811], [7.599, 1.605, 16.377], [9.506, 5.506, 21.613], [7.62, 3.128, 17.697], [9.498, 0.392, 19.484], [9.518, 2.98, 21.81], [2.518, 1.507, 23.197], [5.081, 7.842, 14.63], [4.268, 5.463, 23.568], [5.711, 2.241, 18.186], [9.088, 6.385, 17.851], [0.927, 4.156, 12.973], [8.714, 8.146, 15.859], [4.959, 1.332, 15.827], [9.185, 10.065, 17.716], [0.867, 2.112, 16.435], [3.899, 5.045, 16.441], [10.046, 2.427, 11.581], [9.028, 2.629, 14.748], [0.836, 10.023, 15.596], [0.044, 8.225, 17.576], [9.082, 4.555, 12.189], [4.265, 7.485, 16.42], [0.372, 10.122, 13.777], [6.461, 7.175, 18.257], [0.888, 1.522, 19.228], [3.26, 3.062, 17.709], [1.766, 9.682, 12.715], [8.753, 7.527, 13.937], [2.463, 2.559, 13.261]]}, "structure_after_r2SCAN": {"cell_angstrom": [10.5, 10.5, 29.0], "elements": "Si O O O O O O Si O Si O O Si O Si Si O O O O O O O Si O Si Si Si O Si O O Si O Si O O O Si Si O O O O O O Si Si O O O O O O Si Si O O O O O Si Si O O O O Si O Si O Si O Hf Hf O Hf Hf Hf O O Hf Hf O O Hf Hf O Hf O O O O O O O Hf O Hf Hf O O O Hf O O O O O O Hf O O Hf O O O Hf O O O Hf O O O Hf O Hf O O O O O O O Hf Hf O Hf Hf O O O O O Ca O O Ca Ca Ca O Ca O O Ti O O O O Ti Ca", "tags": "000101010101000101100110101010011100000101101001111000110010110010111110122221212221221211212122211112212211221111111222222112211121212112212111111111111111111111", "positions_angstrom": [[4.192, 7.309, 6.496], [10.113, 2.678, 7.172], [5.676, 0.878, 5.374], [4.202, 4.286, 12.196], [7.445, 2.252, 6.879], [3.752, 8.42, 12.903], [2.158, 2.069, 6.65], [7.612, 0.651, 12.699], [2.629, 6.923, 6.268], [4.258, 3.0, 18.606], [1.363, 6.406, 8.596], [2.495, 5.382, 10.636], [7.486, 5.762, 8.83], [6.693, 7.176, 8.717], [5.198, 10.013, 6.193], [7.91, 0.355, 9.864], [8.448, 8.192, 6.629], [7.579, 5.116, 10.297], [6.61, 4.8, 12.849], [10.499, 6.681, 6.229], [5.989, 3.708, 5.506], [3.944, 3.298, 9.93], [2.329, 8.058, 10.61], [3.377, 1.341, 7.446], [4.799, 3.522, 14.597], [1.363, 6.176, 6.969], [1.816, 0.942, 15.825], [5.959, 2.256, 6.256], [3.851, 10.327, 11.161], [1.162, 3.162, 7.332], [6.44, 9.789, 7.214], [9.69, 8.97, 12.964], [1.589, 6.639, 10.226], [8.581, 0.363, 11.332], [8.837, 1.728, 7.477], [5.156, 6.067, 6.136], [8.263, 9.516, 9.032], [6.666, 4.734, 7.876], [5.213, 7.354, 9.334], [10.522, 5.54, 12.62], [4.788, 8.552, 5.59], [4.555, 6.018, 14.132], [4.899, 5.922, 10.067], [4.737, 2.256, 7.356], [6.286, 0.486, 9.954], [1.644, 3.34, 8.888], [6.424, 5.077, 6.282], [5.424, 10.028, 10.977], [-0.003, 1.588, 13.277], [3.942, 1.692, 19.465], [7.935, 6.982, 12.163], [8.926, 6.031, 8.147], [8.643, 1.626, 9.084], [3.774, 10.405, 6.862], [5.128, 4.652, 13.499], [7.739, 5.419, 11.89], [4.245, 7.67, 8.094], [7.83, 5.786, 5.782], [5.404, 8.502, 10.435], [1.404, 4.589, 6.646], [9.99, 6.462, 13.866], [2.858, 9.134, 11.772], [8.938, 6.659, 6.636], [8.978, 0.225, 6.864], [2.917, 1.233, 14.7], [2.813, 1.052, 8.943], [0.317, 6.411, 11.236], [2.568, 2.4, 9.845], [1.754, 2.173, 11.17], [3.95, 4.747, 10.666], [7.56, 2.228, 12.711], [8.029, 9.513, 7.422], [8.277, 10.665, 14.104], [9.469, 1.762, 22.88], [4.221, 9.596, 21.779], [0.722, 8.157, 23.303], [5.97, 1.76, 22.88], [1.098, 3.431, 17.799], [9.469, 7.012, 22.878], [6.086, 5.017, 17.308], [2.471, 8.479, 21.486], [7.719, 9.598, 21.782], [2.47, 7.008, 22.876], [4.448, 4.333, 19.546], [0.717, 5.716, 23.245], [0.72, 4.345, 21.777], [9.605, 5.555, 19.141], [7.715, 5.718, 23.252], [2.391, 10.637, 19.112], [0.326, 7.166, 19.324], [7.721, 2.911, 23.306], [0.592, 9.854, 19.653], [5.97, 3.231, 21.49], [2.481, 8.525, 18.3], [7.721, 8.16, 23.306], [4.219, 8.157, 23.304], [7.719, 4.348, 21.78], [4.356, 9.78, 19.612], [7.646, 10.215, 16.005], [6.158, 0.756, 19.222], [5.977, 10.201, 17.539], [2.47, 3.228, 21.485], [4.218, 2.908, 23.304], [4.604, 8.54, 17.936], [7.715, 0.469, 23.254], [9.458, 0.509, 21.295], [7.903, 1.963, 18.979], [6.278, 10.21, 12.365], [0.722, 2.907, 23.304], [2.466, 0.504, 21.294], [2.16, 6.553, 19.181], [1.917, 5.524, 17.51], [6.845, 7.187, 14.543], [7.49, 6.469, 16.355], [2.671, 0.463, 17.142], [5.846, 9.799, 15.067], [8.045, 4.619, 15.799], [0.721, 9.595, 21.778], [9.469, 8.483, 21.491], [5.965, 0.508, 21.294], [0.717, 0.466, 23.247], [4.22, 4.346, 21.777], [2.467, 5.754, 21.293], [7.718, 10.007, 19.729], [7.678, 4.817, 19.551], [5.97, 7.009, 22.879], [5.964, 5.757, 21.292], [5.911, 5.859, 19.152], [4.226, 6.945, 19.195], [0.862, 4.57, 19.655], [4.22, 0.466, 23.25], [9.61, 3.875, 17.836], [5.971, 8.482, 21.491], [7.538, 1.842, 16.115], [9.458, 5.758, 21.293], [7.568, 3.388, 17.405], [9.471, 0.651, 19.178], [9.47, 3.233, 21.491], [2.47, 1.759, 22.877], [5.022, 8.07, 14.396], [4.22, 5.715, 23.249], [5.677, 2.508, 17.945], [9.036, 6.602, 17.564], [1.047, 4.45, 13.094], [8.627, 8.359, 15.64], [4.898, 1.486, 15.703], [9.174, 10.305, 17.429], [0.93, 2.303, 16.12], [3.824, 5.259, 16.16], [9.994, 2.506, 11.322], [8.858, 2.936, 14.416], [0.816, 10.21, 15.335], [0.0, 8.435, 17.308], [9.152, 4.611, 12.242], [4.2, 7.694, 16.156], [0.264, 10.344, 13.544], [6.416, 7.448, 17.97], [0.864, 1.751, 18.892], [3.223, 3.289, 17.42], [1.621, 9.911, 12.425], [8.693, 7.741, 13.732], [2.454, 2.786, 13.193]]}, "run_times": ["melt and quench of 2 cells with the learned potential PET-MAD, 64 runs (162 atoms): 3,599 to 6,695 s each on 4 vCPUs (AMD EPYC, Intel Xeon).", "r²SCAN relaxation, 128 runs (162 atoms): 122 to 796 s each on 16 vCPUs (AMD EPYC, Intel Xeon).", "HSE06 single point, 4 runs (162 atoms): 448 to 781 s each on 16 vCPUs (AMD EPYC, Intel Xeon)."]}